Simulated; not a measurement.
{"formula": "TiBrCl", "space_group": "Pmn2_1", "property": "relaxed structure and formation energy", "method": {"name": "r²SCAN+U+rVV10 (U = 1.4 eV on Ti)", "program": "dft", "known_error": "On oxides and halides with a U in our tests, it missed measured formation enthalpies by 0.03 eV per atom and volumes by 2% on average. Its competing phases and elements may have used any of our builds. Put on one zero, their energies agreed within 0.13 meV per atom in nine of ten, but about one magnetic run in fifty ended in another state."}, "notes": ["The hull is built from a list of measured and predicted phases of these elements, in the same method. Most of those were relaxed by a learned potential and then loosely by DFT, which in a few left the potential's cell as it was.", "The energies of the metals with a U, and of O₂, F₂ and Cl₂, each have a shift that is fitted to measured formation enthalpies.", "A label such as Ti1 counts that element's sites, in the structure's order.", "The formation energy is relative to Ti's fitted energy, solid Br₂ and Cl₂'s fitted energy.", "Our list of phases has no other structure of this formula, so none was compared.", "Its gap is called direct or indirect in the zone of the magnetic cell, which is twice as large as the crystal's primitive cell and folds its bands.", "In our tests on five chlorides and bromides, the gap in r²SCAN with a U was up to 1.5 eV too narrow.", "r²SCAN+U+rVV10 can choose the wrong magnetic order, or give one to a crystal that really has none."], "caution": "Some of these results are doubtful; see the notes after them.", "structure": {"cell": {"a": 3.802, "b": 6.575, "c": 12.144}, "sites": [["Ti", "2a", 0, -0.0752, -0.0024], ["Ti", "2a", 0, 0.5647, 0.5], ["Br", "2a", 0, 0.2641, 0.8715], ["Br", "2a", 0, 0.903, 0.626], ["Cl", "2a", 0, 0.2381, 0.3859], ["Cl", "2a", 0, 0.5974, 0.1117]], "relaxed_in": "r²SCAN+U+rVV10 (U = 1.4 eV on Ti)", "before_relaxation": {"source": "a calculated one from the Open Quantum Materials Database", "space_group": "Pmn2_1", "cell": {"a": 3.336, "b": 5.985, "c": 13.758}, "sites": [["Ti", "2a", 0, 0.0004, 0], ["Ti", "2a", 0, 0.607, 0.4965], ["Br", "2a", 0, 0.2852, 0.8597], ["Br", "2a", 0, 0.8907, 0.6367], ["Cl", "2a", 0, 0.2189, 0.4023], ["Cl", "2a", 0, 0.6121, 0.0942]]}}, "values": {"formation_energy_eV_per_atom": -1.669, "energy_above_hull_meV_per_atom": 4, "band_gap_eV": 2.11, "gap_is_direct": false, "least_direct_gap_eV": 2.18, "density_g_per_cm3": 3.57, "volume_Å3_per_atom": 25.3, "magnetic_order": "antiferromagnetic", "kind_of_order_is_decided_in_this_method": true, "net_moment_μB_per_formula_unit": 0.0, "dimensions_of_bonding": 2, "is_polar": true, "nearest_neighbours_Å": {"Ti–Cl": 2.56, "Ti–Br": 2.7}, "neighbours": {"Ti1": "3 Cl (1 at 2.56 and 2 at 2.57 Å) and 3 Br at 2.71 Å [TiCl₃Br₃ octahedron, angles 86 to 95°]", "Ti2": "3 Cl (1 at 2.56 and 2 at 2.57 Å) and 3 Br at 2.70 Å [TiCl₃Br₃ octahedron, angles 86 to 96°]", "Br1": "3 Ti (2 at 2.70 and 1 at 2.71 Å)", "Br2": "3 Ti (1 at 2.70 and 2 at 2.71 Å)", "Cl1": "3 Ti (1 at 2.56 and 2 at 2.57 Å)", "Cl2": "3 Ti (1 at 2.56 and 2 at 2.57 Å)"}, "shortest_distances_of_other_pairs_Å": {"Ti–Ti": 3.74}, "lowest_mixture_of_other_formulas": [{"formula": "TiBr2", "space_group": "P-3m1", "share_of_atoms": 0.5, "formation_energy_eV_per_atom": -1.465, "structure_is_from": "the Materials Project"}, {"formula": "TiCl2", "space_group": "P-3m1", "share_of_atoms": 0.5, "formation_energy_eV_per_atom": -1.881, "structure_is_from": "the Materials Project"}], "energy_above_that_mixture_meV_per_atom": 4}, "notes_on_the_results": {"notes": ["DFT reaches this structure both by itself and after a learned potential has taken the relaxation's first steps. No distortion of lower symmetry was looked for, except any that an order of spins or orbitals brings, so the crystal may be unstable against one.", "The crystal's relaxation moved far from the starting structure.", "Through its 3 Br and 3 Cl, each Ti shares edges with 6 Ti.", "The strongest bonds, judged by their lengths, form layers, and the shortest contact between those is Br–Cl at 3.79 Å.", "Occupations of the d shells' natural orbitals, out of 1 for each spin, with U = 1.4 eV on Ti: Ti1, majority 0.98 × 2, 0.14 × 2, 0.05 and minority 0.13, 0.12, 0.04 × 2, 0.03; Ti2, majority 0.98 × 2, 0.14 × 2, 0.05 and minority 0.13 × 2, 0.04 × 2, 0.03.", "The electrons with a U may settle in several states, and this is the lowest that a search found in this cell."]}, "run_times": {"relaxation_and_ground_state": ["The learned potential PET-MAD, first guess at the structure, which DFT may not use (12 atoms): 14 s on 4 vCPUs (Intel Xeon).", "r²SCAN+U+rVV10 single point, 11 runs (spin-polarised): from 86 s (12 atoms, 36 k-points, light settings) to 11 min (12 atoms, 36 k-points) on 4 vCPUs (Intel Xeon), summing to 31 min.", "r²SCAN+U+rVV10 single point, 11 runs (spin-polarised): from 22 s (24 atoms, 12 k-points, light settings) to 5.5 min (24 atoms, 60 k-points) on 16 vCPUs, summing to 12 min.", "r²SCAN+U+rVV10 search for the lowest filling of the orbitals, 3 runs (spin-polarised, light settings): from 2.1 min (24 atoms, 9 k-points) to 16 min (12 atoms, 18 k-points) on 4 vCPUs (Intel Xeon), summing to 25 min.", "r²SCAN+U+rVV10 single point, 7 runs (12 atoms): from 17 s (30 k-points, light settings) to 1.7 min (36 k-points, spin-polarised) on 4 vCPUs (Intel Xeon), summing to 4.6 min.", "r²SCAN+U+rVV10 single point, 7 runs (spin-polarised, light settings): from 7 s (12 atoms, 100 k-points) to 2.0 min (24 atoms, 75 k-points) on 16 vCPUs (Intel Xeon), summing to 3.4 min.", "r²SCAN+U+rVV10 relaxation, 8 runs (spin-polarised): from 36 s (12 atoms, 24 k-points, 2 steps) to 7.5 min (24 atoms, 60 k-points, 9 steps) on 16 vCPUs, summing to 19 min.", "r²SCAN+U+rVV10 relaxation, 2 runs (24 atoms, spin-polarised): 7.5 min (15 k-points, 9 steps) and 12 min (18 k-points, 12 steps) on 16 vCPUs (Intel Xeon).", "r²SCAN+U+rVV10 single point with band energies, 2 runs (24 atoms, 60 k-points, spin-polarised): 49 s (bands at 53 k-points) and 64 s (bands at 23 k-points) on 16 vCPUs.", "Together these used 19 vCPU-hours."]}}